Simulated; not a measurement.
{"formula": "LuRh3B", "space_group": "Pm-3m", "property": "surface energy and work function", "of": {"face": "(1 1 0)", "terminations": ["LuRhB, with 2 Rh at 1.46 Å beneath it as cut", "2 Rh, with LuRhB at 1.46 Å beneath it as cut"]}, "method": {"name": "r²SCAN on a slab", "program": "dft", "known_error": "In our r²SCAN tests on four faces of Fe and Ni, work functions were 0.25 to 1.0 eV too low, and Fe's mean surface energy matched measurement; other magnets' are untested."}, "notes": ["The slab was started in the crystal's magnetic order, and no other was tried at the face.", "The surface stress is rough: in our test on one face of a metal, it went from 0.8 to 1.9 N/m with the mesh and the thickness.", "The cut breaks 24.7 Lu–Rh (2.93 Å), 24.7 Rh–Rh (2.93 Å) and 8.2 Rh–B (2.07 Å) bonds per nm², for the two new faces together.", "The slab's two sides differ, so its energy and stress are their means, and any pair of numbers is in the order of the terminations.", "The slab is bare and stoichiometric. A learned potential (PET-OMat) chose its cut and starting positions, from which r²SCAN relaxed it, with its middle held. A reconstruction may have been missed, and no other thickness was tried."], "caution": "The crystal's structure or ground state is in some doubt; see the notes after the results.", "values": {"mean_surface_energy_J_per_m2": 2.32, "work_function_eV": [3.62, 4.15], "mean_tensile_surface_stress_averaged_over_directions_N_per_m": 1.3, "outer_atoms_move_out_from_slab_middle_A": [{"Lu": -0.16, "Rh": -0.2, "B": 0.05}, {"Rh": -0.16}]}, "structure": {"cell": {"a": 4.142}, "sites": [["Lu", "1a", 0, 0, 0], ["Rh", "3c", 0, 0.5, 0.5], ["B", "1b", 0.5, 0.5, 0.5]], "relaxed_in": "r²SCAN", "starting_structure": "a measured one from the Crystallography Open Database", "slab": {"atoms": 20, "thickness_A": 11.7, "surface_cell": {"a": 4.14, "b": 5.86, "gamma": 90.0}}}, "ground_state": {"method": "r²SCAN", "program": "dft", "energy_above_hull_meV_per_atom": 0, "magnetic_order": "ferromagnetic", "kind_of_order_is_decided_in_this_method": false}, "notes_on_the_results": {"notes": ["Another cut of this face gives 2.3 J/m².", "The remaining notes are on the crystal's structure and ground state.", "The magnetic order is undecided, since the lowest states are too close to rank with confidence. DFT often gives a metal weak moments that the real one lacks, so this one's may not be real."]}, "run_times": {"this_property": ["The learned potential PET-OMat, first guess at the structure, which DFT may not use (5 atoms): 10 s on 4 vCPUs (AMD EPYC).", "The learned potential PET-OMat, screening and relaxations of candidate slabs, 3 runs (at most 96 atoms): from 29 s (1 face) to 70 s (7 faces) on 16 vCPUs (AMD EPYC), summing to 2.5 min.", "r²SCAN relaxation in a fixed cell (15 atoms, 81 k-points, spin-polarised, cell with vacuum, 5 steps): 2.6 min on 4 vCPUs (Intel Xeon Platinum 8259CL).", "r²SCAN relaxation in a fixed cell, 2 runs (spin-polarised, cell with vacuum, 5 steps): 7 s (40 atoms, 35 k-points) and 9 s (50 atoms, 28 k-points) on one H100 GPU.", "r²SCAN relaxation in a fixed cell (40 atoms, 35 k-points, spin-polarised, cell with vacuum, 5 steps): 3.2 min on 16 vCPUs (Intel Xeon 6975P-C).", "r²SCAN single point, 7 runs: from 31 s (5 atoms, 3,136 k-points, spin-polarised) to 4.6 min (10 atoms, 1,610 k-points, spin-polarised) on 4 vCPUs, summing to 13 min.", "r²SCAN single point, 2 runs (spin-polarised): 3.4 min (10 atoms, 1,680 k-points) and 4.4 min (50 atoms, 60 k-points, cell with vacuum) on 16 vCPUs (AMD EPYC).", "r²SCAN single point (10 atoms, 1,680 k-points, spin-polarised): 8 s on one H100 GPU.", "r²SCAN relaxation in a fixed cell, 2 runs (spin-polarised, cell with vacuum, 5 steps): 50 s (25 atoms, 49 k-points) and 54 s (20 atoms, 63 k-points) on 16 vCPUs (AMD EPYC).", "r²SCAN single point, 2 runs (spin-polarised, cell with vacuum): 47 s (25 atoms, 100 k-points) and 90 s (20 atoms, 140 k-points) on 16 vCPUs (AMD EPYC).", "r²SCAN single point, 4 runs (5 atoms, spin-polarised): from 2.0 min (2,800 k-points) to 2.8 min (3,220 k-points) on 4 vCPUs (AMD EPYC), summing to 9.6 min.", "Together these used 6.3 vCPU-hours and 24 s of an H100.", "These runs were for 5 cuts of its faces together."]}}